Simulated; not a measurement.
{"formula": "TiOCl3", "space_group": "P2_1", "property": "band gap", "method": {"name": "HSE06, without phonons or spin–orbit coupling, but for the values that name the coupling", "program": "dft", "known_error": "In our tests on 25 oxides of early transition metals to which it gave 2 to 4 eV, HSE06 missed the measured gap, mostly an edge of absorption, by 0.4 eV on average, and was usually too wide."}, "notes": ["Coordinates of k are in the reciprocal axes of the conventional cell."], "caution": "The crystal's structure or ground state is in some doubt; see the notes after the results.", "values": {"band_gap_eV": 3.72, "gap_type": "direct", "valence_top_at": "Γ", "conduction_bottom_at": "Γ", "least_direct_gap_eV": 3.72, "band_gap_with_spin_orbit_eV": 3.7}, "structure": {"cell": {"a": 3.74, "b": 14.394, "c": 9.02, "beta": 100.79}, "sites": [["Ti", "2a", -0.1409, 0, 0.2141], ["Ti", "2a", 0.5214, 0.534, 0.5194], ["O", "2a", -0.0431, 0.0334, 0.432], ["O", "2a", 0.6206, 0.5187, 0.7413], ["Cl", "2a", -0.2507, 0.0399, -0.0251], ["Cl", "2a", -0.1408, 0.847, 0.2168], ["Cl", "2a", 0.0358, 0.7719, 0.9355], ["Cl", "2a", 0.4573, 0.4109, 0.3757], ["Cl", "2a", 0.116, 0.7094, 0.7456], ["Cl", "2a", 0.4566, 0.665, 0.3932]], "relaxed_in": "r²SCAN+rVV10", "starting_structure": "a calculated one from the Alexandria database"}, "ground_state": {"method": "r²SCAN+rVV10", "program": "dft", "energy_above_hull_meV_per_atom": 30, "band_gap_eV": 2.63, "magnetic_order": "none"}, "notes_on_the_results": {"notes": ["The valence bands are as high at the zone-boundary point k = (0, 0, 0.5), to within 0.01 eV.", "The gap with spin–orbit coupling is HSE06's, less the 0.02 eV that the coupling takes from the gap in r²SCAN on this structure.", "The remaining notes are on the crystal's structure and ground state.", "The crystal's relaxation moved far from the starting structure."]}, "run_times": {"this_property": ["HSE06 single point with band energies (20 atoms, 20 k-points, bands at 7 k-points): 42 s on 32 vCPUs (Intel Xeon).", "r²SCAN single point (20 atoms, 20 k-points): 20 s on 4 vCPUs (Intel Xeon).", "r²SCAN single point (20 atoms, 80 k-points): 20 s on 16 vCPUs (Intel Xeon).", "r²SCAN single point with band energies (20 atoms, 20 k-points, bands at 88 k-points): 37 s on 16 vCPUs (Intel Xeon).", "r²SCAN single point with band energies (20 atoms, 20 k-points, bands at 14 k-points): 40 s on 4 vCPUs (Intel Xeon).", "r²SCAN+SOC single point with band energies (20 atoms, 20 k-points, with a search for the band edges over many further k-points): 2.6 min on 16 vCPUs (Intel Xeon).", "Together these used 84 vCPU-minutes.", "Of these, the runs added for a study of the band edges with spin–orbit coupling (methods run: r²SCAN, r²SCAN+SOC) used 61 vCPU-minutes.", "A calculation may also rest on runs that weren't added for it."]}}